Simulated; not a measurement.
{"formula": "MoO2F2", "space_group": "Pmc2_1", "property": "Seebeck coefficient against doping and temperature", "of": {"carriers": "holes"}, "method": {"name": "Boltzmann equation at a constant relaxation time, on HSE06's bands with spin–orbit coupling, as our own script fitted them to its levels and r²SCAN's", "program": "The DFT code and BoltzTraP2 26.3.1", "known_error": "In our only tests with gaps over 1 eV in r²SCAN, on three oxides and TiCoSb, whose gaps reach 2.2 eV, it fell short of all 14 measured coefficients, typically by a third."}, "notes": ["BoltzTraP2 interpolated the bands from 313 k-points that symmetry leaves distinct, and misses further points near the edges by about 1 meV.", "Each mass is that of one parabolic band with as many holes and the same conductivity or Seebeck coefficient.", "While one sign of carrier conducts, the coefficient depends on how the relaxation time changes with energy, and not on its length. The second set of values has scattering in proportion to the density of states, which in doped crystals missed measurements by more, nearly always falling short, and sometimes had the wrong sign.", "The highest power factor is sought among the dopings of 10¹⁷ to 10²¹ per cm³ that give the coefficient the carriers' own sign, and leave the Fermi level within 0.5 eV of the gap.", "Doping only moves the Fermi level in the static crystal's bands, which is crude at 10²¹ per cm³. Phonon drag and polarons are left out, and whether the crystal can be so doped or so heated isn't calculated.", "The remaining notes are on the crystal's structure and ground state.", "In a wide-gap oxide of Ti, V, Nb, Ta, Mo or W, the gap in r²SCAN+rVV10 is typically 0 to 15% below the measured edge of absorption, by our tests."], "caution": "Some of these results are doubtful; see the notes after them.", "values": {"net_doping_per_cm3": [1e+18, 1e+19, 1e+20, 1e+21], "seebeck_coefficient_microvolt_per_K": {"300 K": [636, 438, 239, 56], "600 K": [692, 494, 295, 101], "900 K": [724, 525, 327, 128]}, "seebeck_coefficient_with_scattering_by_density_of_states_microvolt_per_K": {"300 K": [636, 437, 240, 53], "600 K": [691, 492, 293, 97], "900 K": [720, 522, 323, 124]}, "seebeck_coefficient_by_axis_microvolt_per_K": {"a": {"300 K": [560, 362, 168, 92], "600 K": [676, 479, 289, 168], "900 K": [806, 657, 471, 348]}, "b": {"300 K": [634, 435, 236, 55], "600 K": [690, 491, 293, 100], "900 K": [723, 525, 326, 131]}, "c": {"300 K": [641, 442, 244, 58], "600 K": [696, 498, 299, 101], "900 K": [724, 526, 327, 124]}}, "conductivity_over_relaxation_time_1e18_per_ohm_m_s": {"300 K": [0.015, 0.15, 1.5, 15], "600 K": [0.015, 0.15, 1.5, 15], "900 K": [0.015, 0.15, 1.5, 15]}, "conductivity_over_relaxation_time_by_axis_1e18_per_ohm_m_s": {"a": {"300 K": [2e-06, 2e-05, 0.00016, 0.00088], "600 K": [1.3e-06, 1.3e-05, 0.00012, 0.0012], "900 K": [1.5e-06, 1.5e-05, 0.00016, 0.002]}, "b": {"300 K": [0.029, 0.29, 2.9, 28], "600 K": [0.028, 0.28, 2.8, 27], "900 K": [0.028, 0.28, 2.7, 27]}, "c": {"300 K": [0.017, 0.17, 1.8, 19], "600 K": [0.018, 0.18, 1.8, 18], "900 K": [0.018, 0.18, 1.8, 18]}}, "fermi_level_below_the_valence_band_top_eV": {"300 K": [-0.14, -0.08, -0.01, 0.12], "600 K": [-0.31, -0.19, -0.07, 0.12], "900 K": [-0.5, -0.32, -0.14, 0.1]}, "conductivity_mass_in_electron_masses": {"300 K": [1.8, 1.8, 1.8, 1.8], "600 K": [1.8, 1.8, 1.8, 1.9], "900 K": [1.9, 1.9, 1.9, 1.9]}, "seebeck_mass_in_electron_masses": {"300 K": [3.0, 3.0, 2.9, 1.9], "600 K": [2.3, 2.3, 2.3, 1.8], "900 K": [2.0, 2.0, 1.9, 1.6]}, "highest_power_factor_over_relaxation_time_1e10_W_per_m_K2_s": {"300 K": 10, "600 K": 19, "900 K": 26}, "doping_at_that_power_factor_per_cm3": {"300 K": 2e+20, "600 K": 4e+20, "900 K": 6e+20}, "seebeck_coefficient_at_that_power_factor_microvolt_per_K": {"300 K": 170, "600 K": 173, "900 K": 174}, "gap_of_these_bands_eV": 3.99}, "structure": {"cell": {"a": 6.38, "b": 3.944, "c": 7.793}, "sites": [["Mo", "2a", 0, 0.0614, 0], ["O", "2a", 0, 0.0063, 0.219], ["O", "2a", 0, 0.4935, 0.9765], ["F", "4c", 0.278, 0.0289, 0.4558]], "relaxed_in": "r²SCAN+rVV10", "starting_structure": "a calculated one from the Alexandria database"}, "ground_state": {"method": "r²SCAN+rVV10", "program": "dft", "energy_above_hull_meV_per_atom": 61, "magnetic_order": "none"}, "notes_on_the_results": {"notes": ["The bands are r²SCAN's, corrected by a fit to HSE06's own levels at 42 k-points. Near the edges the fit misses a point that is left out of it by about 1 meV, on average.", "The bands have a gap of 3.99 eV, against a gap of 3.02 eV in r²SCAN with spin–orbit coupling.", "Within 0.3 eV of their top, the valence bands have maxima at the zone-boundary point k = (0.5, 0.5, 0) (one valley). Here k is in the reciprocal axes of the conventional cell. Valleys with a barrier of under 15 meV between them count as one.", "The values without an axis are for grains of all orientations side by side. It can conduct under 5% as well along a as it does at best, so the coefficient there is of little use.", "The remaining notes are on the crystal's structure and ground state.", "The crystal lies 61 meV per atom above another structure of this formula, one from Alexandria in space group Cmcm."]}, "run_times": {"this_property": ["r²SCAN single point, 2 runs (10 atoms): 8 s (54 k-points) and 14 s (200 k-points) on 4 vCPUs (AMD EPYC).", "r²SCAN single point with band energies, 3 runs (10 atoms, 54 k-points): from 9 s (bands at 18 k-points) to 20 s (bands at 87 k-points) on 4 vCPUs (AMD EPYC), summing to 38 s.", "r²SCAN+SOC single point with band energies, 6 runs (10 atoms, 54 k-points): from 9 s (bands at 45 k-points) to 44 s (bands at 87 k-points) on 16 vCPUs, summing to 1.9 min.", "r²SCAN+SOC single point with band energies (10 atoms, 54 k-points, bands at 4 k-points): 36 s on 4 vCPUs (Intel Xeon).", "Gaussian-process model of a hybrid's correction to the bands, 3 runs: 2 s each on 4 vCPUs (Intel Xeon), summing to 6 s.", "HSE06+SOC single point with band energies, 2 runs (10 atoms, 45 k-points, light settings): 2.2 min (bands at 12 k-points) and 3.0 min (bands at 18 k-points) on 16 vCPUs (Intel Xeon).", "BoltzTraP2, band interpolation and Boltzmann transport (10 atoms, 18 bands, 313 irreducible k-points): 6 s on 4 vCPUs (Intel Xeon).", "BoltzTraP2, band interpolation and search for valleys (10 atoms, 18 bands, 313 irreducible k-points): 2 s on 4 vCPUs (Intel Xeon).", "Together these used 2.0 vCPU-hours."]}}